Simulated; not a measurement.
{"material": "P-3m1 Ca(OH)₂(0001) on Fm-3m TiC(100)", "what": "A dielectric film's permittivity, and the inverse capacitance of its ideal interface, calculated in r²SCAN+rVV10", "check_against_measurements": "The interface capacitance from this method failed its check against measurements, so it is only an ideal, abrupt interface's and shouldn't be taken for a real device's. On six measured capacitors it did worse than guessing, being about 60 m²/F too low for two of amorphous Al₂O₃, for which sapphire stood in, and from 7 too low to 9 too high for the others. The permittivities were far better than guessing, but also missed the bars that were set beforehand: the static one through a few crystals with soft modes, and the electronic one narrowly.", "cell": {"method": "Both lattices are from r²SCAN+rVV10 in VASP, and the electrode is strained to fit the film. This is the pair's smallest fit, whose faces needn't be those that would grow. The learned potential PET-MAD, with D3's dispersion, relaxed 32 placings and chose the endings and how the two lie. r²SCAN+rVV10 in our DFT code then relaxed the stack to 0.01 eV/Å, within any symmetry that it nearly had, and with the electrode's last 3 Å held where that potential left it. The DFT runs have no spin. It wasn't searched for unstable modes, and nothing tests whether the two would react.", "film": {"bulk_lattice_lengths_A": [3.573, 3.573, 4.729], "atoms": 125, "thickness_between_outer_atoms_A": 23.1, "plane_at_the_interface_before_relaxing": "5 H"}, "electrode": {"bulk_lattice_lengths_A": [4.326, 4.326, 4.326], "atoms": 60, "thickness_between_outer_atoms_A": 8.7, "plane_at_the_interface_before_relaxing": "6 Ti and 6 C", "strain_in_the_plane": "+1.1% and −2.7%"}, "shortest_distance_across": "1.85 Å, from the electrode's C to the film's H"}, "definitions": "The permittivity is along the film's normal. For a film of thickness t, 1/C per area is t/(ε ε₀) plus this one interface's inverse capacitance, and a capacitor's other interface adds its own. t counts from where the film would begin if all its atoms had the density of its middle, and each Å by which that plane is moved into the film adds 11.29/ε m²/F. A negative value only means that the film acts thinner than t. The added oxide thickness is the same quantity in Å of SiO₂. The electrode's imperfect screening is included. A small part of that, the Fermi level's rise within its bands, was worked out from its levels outside the program. Here t counts from 1.34 Å above the electrode's highest atom. Our DFT code's own output counts t from the input's dielectric_boundary, midway between the two sides, and lacks that small part, so it prints another value.", "with_relaxed_ions": {"method": "r²SCAN+rVV10, on 5×3 k-points with 0.15 eV of Gaussian smearing. A charged sheet over the film draws in 3×10¹² electrons per cm², and the values come from a straight line through the potential's change in the film. The ions relax in its field, at 0 K, with the film free along its normal and in shear but clamped in its plane. Constant forces cancel those that the first relaxation left.", "program": "Our DFT code (PAW, 500 eV)", "known_error": "The permittivity was a median of 4% from measurements at room temperature, on 39 crystals, but four of the five measured above 30 came out 18 to 110% too high. The inverse capacitance failed its check, and in trials on about 40 stacks a thicker film, a tighter relaxation or an electrode's finer k-mesh moved it by up to 0.8 m²/F, but for one that then fell into another structure.", "warnings": ["Some of these results are doubtful; see the notes after them."], "errors_from_the_lines_bend_and_any_leak_alone": {"permittivity": 0.02, "inverse_capacitance_m2_per_F": 0.1}, "static_permittivity": 4.31, "inverse_interface_capacitance_m2_per_F": -4.8, "added_oxide_thickness_A": -1.7, "notes_on_the_results": {"warnings": ["Relaxing the ions changes the inverse capacitance by 6 m²/F. So large a step can come from a soft shift of the whole film, which depends on this cell's own bonding."]}}, "with_frozen_ions": {"method": "r²SCAN+rVV10, on 5×3 k-points with 0.15 eV of Gaussian smearing. A charged sheet over the film draws in 3×10¹² electrons per cm², and the values come from a straight line through the potential's change in the film. The ions are frozen.", "program": "Our DFT code (PAW, 500 eV)", "known_error": "The permittivity was 5% too high on average, against 36 measured crystals. This inverse capacitance wasn't compared with measurements. A k-mesh twice as fine moved it by up to 0.3 m²/F on ten electrodes. VASP repeated it within 0.5 on five of the six stacks that had a value in both codes.", "errors_from_the_lines_bend_and_any_leak_alone": {"permittivity": 0.002, "inverse_capacitance_m2_per_F": 0.05}, "electronic_permittivity": 2.49, "inverse_interface_capacitance_m2_per_F": 1.6, "added_oxide_thickness_A": 0.6}, "bulk_crystal": {"method": "The dielectric response of the film's bulk crystal in r²SCAN+rVV10, along the film's normal, at 0 K and in a fixed cell", "program": "our DFT code", "known_error": "Against measurements, the electronic value was 5% too high on average (41 crystals). The static one was a median of 5% off (43), but up to 60% too high where a mode is soft, and over three times too high in rutile.", "warnings": ["Some of these results are doubtful; see the notes after them."], "pressure_at_this_lattice_GPa": 0.1, "static_permittivity": 4.34, "electronic_permittivity": 2.49, "notes_on_the_results": {"warnings": ["The static dielectric tensor may be off by 0.2% because a polar mode is soft. Rerun with .accuracy('high') and without any SCF tolerance, then compare the two tensors."]}}, "structure": {"about": "As relaxed above. The first 125 atoms are the film's.", "cell_in_the_plane_A": [[0.0, 6.188], [-8.932, -3.094]], "symbols": "H O Ca O H H O Ca O H H O Ca O H H O Ca O H H O Ca O H H O Ca O H H O Ca O H H O Ca O H H O Ca O H H O Ca O H H O Ca O H H O Ca O H H O Ca O H H O Ca O H H O Ca O H H O Ca O H H O Ca O H H O Ca O H H O Ca O H H O Ca O H H O Ca O H H O Ca O H H O Ca O H H O Ca O H H O Ca O H Ti C Ti C Ti C Ti C Ti C Ti C Ti C Ti C Ti C Ti C Ti C Ti C Ti C Ti C Ti C Ti C Ti C Ti C Ti C Ti C Ti C Ti C Ti C Ti C Ti C Ti C Ti C Ti C Ti C Ti C", "positions_A": "-5.36 1.05 39.56; -5.36 1.05 38.60; -7.15 0.02 37.47; -7.15 2.08 36.32; -7.15 2.08 35.36; -5.37 1.05 34.81; -5.36 1.05 33.84; -7.15 0.02 32.70; -7.15 2.08 31.56; -7.17 2.08 30.60; -5.38 1.05 30.05; -5.36 1.05 29.09; -7.15 0.02 27.94; -7.15 2.08 26.80; -7.19 2.08 25.84; -5.41 1.05 25.30; -5.36 1.05 24.33; -7.15 0.01 23.19; -7.14 2.08 22.06; -7.28 2.06 21.10; -5.46 1.05 20.60; -5.35 1.05 19.64; -7.14 0.02 18.51; -7.10 2.03 17.38; -7.36 2.49 16.55; -1.79 1.05 39.56; -1.79 1.05 38.60; -3.57 0.02 37.47; -3.57 2.08 36.32; -3.58 2.08 35.36; -1.79 1.06 34.81; -1.79 1.05 33.84; -3.57 0.02 32.70; -3.57 2.08 31.56; -3.59 2.07 30.59; -1.79 1.07 30.05; -1.79 1.05 29.09; -3.57 0.02 27.95; -3.57 2.08 26.80; -3.61 2.05 25.84; -1.79 1.11 25.29; -1.79 1.06 24.33; -3.57 0.01 23.20; -3.57 2.07 22.03; -3.69 2.01 21.08; -1.79 1.37 20.44; -1.79 1.13 19.51; -3.58 0.02 18.50; -3.63 1.96 17.14; -4.15 2.49 16.50; -3.57 4.14 39.56; -3.57 4.14 38.60; -5.36 3.11 37.46; -5.36 -1.01 36.32; -5.35 -1.01 35.36; -3.57 4.14 34.81; -3.57 4.14 33.84; -5.36 3.11 32.70; -5.36 -1.01 31.56; -5.34 -1.01 30.60; -3.56 4.13 30.05; -3.57 4.14 29.08; -5.36 3.11 27.94; -5.36 -1.01 26.80; -5.32 -1.01 25.84; -3.53 4.11 25.28; -3.57 4.14 24.32; -5.36 3.11 23.19; -5.37 -1.01 22.06; -5.23 -1.04 21.10; -3.32 4.00 20.45; -3.52 4.10 19.52; -5.37 3.11 18.51; -5.41 -1.06 17.37; -5.14 -0.61 16.55; -7.15 -2.04 39.56; -7.15 -2.04 38.60; -8.93 3.11 37.47; -8.93 -1.01 36.32; 0.00 2.08 35.36; -7.14 -2.04 34.81; -7.15 -2.05 33.84; 0.00 0.02 32.70; 0.00 2.08 31.56; 0.01 2.07 30.59; -7.13 -2.04 30.05; -7.15 -2.05 29.09; 0.00 0.02 27.95; 0.00 2.08 26.80; 0.03 2.05 25.84; -7.10 -2.04 25.30; -7.15 -2.05 24.33; 0.00 0.01 23.20; -0.01 2.07 22.03; -8.82 -1.08 21.08; -7.04 -2.04 20.60; -7.16 -2.04 19.64; -8.93 -3.08 18.50; -8.88 -1.14 17.14; -8.35 -0.60 16.50; -8.93 1.05 39.56; -8.93 1.05 38.60; -1.79 3.11 37.46; -1.79 5.17 36.32; -1.79 5.18 35.36; -0.01 4.14 34.81; 0.00 4.14 33.84; -1.79 3.11 32.70; -1.79 5.17 31.56; -1.79 5.19 30.60; -0.02 4.13 30.05; 0.00 4.14 29.08; -1.79 3.11 27.93; -1.79 5.17 26.80; -1.79 5.22 25.84; -0.05 4.11 25.28; -0.01 4.14 24.32; -1.79 3.11 23.15; -1.79 5.17 22.03; -1.79 5.36 21.09; -0.25 3.99 20.45; -0.06 4.10 19.52; -1.79 3.10 18.13; -1.79 5.24 17.36; -1.79 -0.52 16.47; -3.28 4.63 6.10; -4.76 -0.01 6.00; -4.76 -0.01 8.20; -3.28 4.63 8.18; -3.27 4.63 10.36; -4.76 -0.01 10.35; -4.76 0.00 12.51; -3.28 4.63 12.53; -3.27 4.63 14.59; -4.76 -0.01 14.71; -3.28 1.54 6.10; -4.76 3.08 6.00; -4.76 3.08 8.20; -3.28 1.54 8.18; -3.28 1.54 10.36; -4.76 3.08 10.35; -4.76 3.07 12.51; -3.27 1.54 12.54; -3.27 1.53 14.69; -4.77 3.09 14.71; -6.25 -1.56 6.10; -7.74 -0.01 6.00; -7.74 -0.01 8.20; -6.25 -1.56 8.18; -6.25 -1.56 10.36; -7.74 -0.01 10.35; -7.74 -0.02 12.51; -6.26 -1.56 12.54; -6.25 -1.56 14.63; -7.74 0.00 14.71; -6.25 1.54 6.10; -7.74 3.08 6.00; -7.74 3.08 8.20; -6.25 1.54 8.18; -6.25 1.54 10.36; -7.74 3.08 10.35; -7.74 3.09 12.51; -6.25 1.54 12.54; -6.26 1.53 14.63; -7.74 3.08 14.71; -0.30 1.54 6.10; -1.79 3.08 6.00; -1.79 3.08 8.20; -0.30 1.54 8.18; -0.30 1.54 10.36; -1.79 3.08 10.35; -1.79 3.07 12.51; -0.30 1.54 12.54; -0.30 1.53 14.69; -1.79 3.10 14.71; -0.30 4.63 6.10; -1.79 -0.01 6.00; -1.79 -0.01 8.20; -0.30 4.63 8.18; -0.30 4.63 10.36; -1.79 -0.01 10.35; -1.79 0.01 12.51; -0.30 4.63 12.53; -0.30 4.63 14.59; -1.79 0.00 14.69"}, "run_times": ["structure search with the learned potential PET-MAD and D3 (185 atoms): 516 s on 16 vCPUs (AMD EPYC).", "r²SCAN+rVV10 relaxation of the stack in our DFT code (185 atoms): 974 s on 16 vCPUs (AMD EPYC).", "r²SCAN+rVV10 gating of the stack with frozen ions in our DFT code (185 atoms): 1,583 s on 16 vCPUs (Intel Xeon).", "r²SCAN+rVV10 gating of the stack with relaxed ions in our DFT code (185 atoms): 1,247 s on 32 vCPUs (AMD EPYC).", "r²SCAN+rVV10 dielectric response of the bulk crystal in our DFT code (5 atoms): 19 s on 16 vCPUs (AMD EPYC)."]}